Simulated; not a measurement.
{"formula": "Rb2SrThS4", "space_group": "P2/m", "property": "point defect", "of": {"defect": "La on Sr's site"}, "method": {"name": "r²SCAN+rVV10 supercell at one k-point, searched from several starting structures in PBEsol, corrected for its size, and set against HSE06's band edges", "program": "VASP 6.6.1, with our DFT code for the band edges and the permittivity, and pydefect 0.10.1 for the correction"}, "notes": ["Charges from +1 to −1 were calculated, in a supercell of 48 atoms whose images lie 11.3 Å apart. There, at one mean-value k-point, away from Γ, VASP relaxed eleven defect structures with PBEsol, and then, with r²SCAN+rVV10, the best at each charge that the defect held. A relaxation stops, often at its first step in the second functional, once it is predicted to gain under 4 meV more in the first or 8 meV in the second, and that gain is counted. One that runs out of steps may have up to 50 meV left. The size correction (after Kumagai and Oba) uses a static permittivity of 7.2 to 12.3 by axis.", "The remaining notes are on the crystal's structure and ground state.", "The gap in r²SCAN+rVV10 is typically 20 to 30% too narrow, by our tests."], "caution": "Some of these results are doubtful; see the notes after them.", "structure": {"cell": {"a": 7.405, "b": 4.277, "c": 7.987, "beta": 107.87}, "sites": [["Rb", "1a", 0, 0, 0], ["Rb", "1e", 0.5, 0.5, 0], ["Sr", "1f", 0, 0.5, 0.5], ["Th", "1g", 0.5, 0, 0.5], ["S", "2m", 0.2556, 0, 0.701], ["S", "2n", 0.2831, 0.5, 0.3007]], "relaxed_in": "r²SCAN+rVV10", "starting_structure": "a calculated one from the Alexandria database"}, "values": {"host_band_gap_eV": 3.2, "stable_charges": [1, 0], "further_charges_may_be_stable": true, "transition_levels": [{"charges": "+1/0", "above_valence_band_eV": 2.89, "below_conduction_band_eV": 0.32, "kind": "electron localised at the defect"}], "formation_energy_with_fermi_level_at_valence_band_top_eV": {"+1": -2.79, "0": 0.09}, "formation_energy_with_fermi_level_in_mid_gap_eV": -1.19, "growth_for_these_energies": {"favours_the_defect": "most", "chemical_potentials_from_elements_at_0_K_eV": {"La": -1.19, "Sr": -1.19}, "in_equilibrium_with": ["solid SrS from the Materials Project", "solid Rb₂ThS₃ from Alexandria", "solid ThS from the Materials Project", "solid RbLaS₂ from the Materials Project"]}, "unpaired_electrons": {"+1": 0, "0": 1}, "capture_of_a_carrier": {"charge_before": 0, "captures": "hole", "zero_phonon_line_eV": 2.89, "relaxation_energy_eV": 0.38, "mean_phonon_energy_meV": 28, "huang_rhys_factor": 13.7, "classical_barrier_to_nonradiative_capture_eV": 4.11, "emission_peak_if_radiative_eV": 2.51, "emission_width_at_300_K_eV": 0.35}}, "ground_state": {"method": "r²SCAN+rVV10", "program": "our DFT code", "energy_above_hull_meV_per_atom": 1, "magnetic_order": "none"}, "notes_on_the_results": {"notes": ["Aligned by the mean electrostatic potential, HSE06's valence-band top lies 0.37 eV below r²SCAN+rVV10's, and its conduction-band bottom 0.17 eV above r²SCAN+rVV10's, whose gap is 2.66 eV with the supercell's settings. These values leave out spin–orbit coupling, which hardly changes the ground state's gap. Unless it is said below, a deep level stays put while those edges move, so its depth changes by that edge's shift.", "At the level (+1/0) the electron is localised on a pair of Th that were 4.25 Å apart. Its energy is taken from the orbital that it fills, in the distorted cell with that orbital empty, since r²SCAN would spread it out, and moves with the conduction-band bottom from r²SCAN to HSE06. It isn't known whether the defect can turn negative, since no starting structure put a second electron into the first one's distortion.", "At a charge of +1, it has 6 S at 2.89 to 2.94 Å, where Sr had 6 S at 2.98 Å. At a charge of 0 the defect has the localised electron. It is shared by two Th, which close from 4.25 to 4.13 Å and hold 34% and 30% of its orbital.", "These energies put the crystal 1 meV per atom above its competing phases of other formulas, which is within the functional's error, so it is taken as level with them, which narrows the chemical potentials' range or fixes them.", "At a charge of 0 the defect can capture a hole from the valence-band top, which frees 2.89 eV. The atoms then move, by 2.1 amu^½ Å in mass-weighted distance, and give 0.38 eV to phonons, so the emission peaks at 2.51 eV. Of that relaxation, 0.23 eV is the correction for the cell's size, mostly for the ions' polarisation beyond it. The motion and its forces are only those within the cell. By the forces that set off that motion, the phonons' mean energy is 28 meV, and so the Huang–Rhys factor is 14. That makes the band 0.24 eV wide at half its height in the cold, and 0.35 eV at 300 K. The two states' parabolas cross 4.1 eV up, which is the classical barrier to capture without light. Any error in HSE06's gap passes into these energies. Stiff modes rule the phonons' mean energy, so the Huang–Rhys factor is a lower bound. The hole is taken from its band's edge, though by this method it first traps itself in this crystal, by 0.19 eV, which would lower the zero-phonon line by as much. In our tests in GaN, this method's emission peaks were 0.15 to 0.9 eV too low.", "Where La has a partly filled d or f shell, its levels are less sure, since r²SCAN misplaces such a shell. Much of the conduction-band bottom lies on Th, whose 5f levels r²SCAN+rVV10 misplaces, so the defect's levels are less sure than usual. At a charge of −1 the extra electrons spread widely from each of the search's usual starting structures that settled in PBEsol, whose conduction band lies too low. So four distorted starting structures were relaxed again at a k-point where that band lies 0.15 eV higher. None gave a settled structure with those electrons localised in the gap. A DX centre isn't ruled out.", "With the Fermi level less than 2.79 eV above the valence-band top its energy is below zero, so it would form until it had pushed the Fermi level back.", "Only the nearest neighbours are listed, so longer bonds may be left out. HSE06 often makes so wide a gap too narrow, by a few tenths of an eV or, in the widest, by over 2 eV, so levels may lie further from one edge or both than is given, and one just inside the true gap may be missed. The edges' error also passes into the formation energies of charged states, and of those with a shallow or localised carrier."], "on_the_method": {"known_error": "Twenty donors' levels were 0.15 eV from measured ones on average, but the seven deeper than 0.1 eV were 0.4 off and the worst 1.4; formation energies were 0.5 eV off for Schottky and Frenkel pairs, nearly all in halides, and a like calculation of neutral oxygen vacancies was 0.8 eV off."}}, "run_times": {"this_property": ["Our DFT code, r²SCAN single point, 2 runs (8 atoms): 8 s (36 k-points) and 12 s (168 k-points) on 4 vCPUs.", "Our DFT code, r²SCAN single point with band energies, 3 runs (8 atoms): from 12 s (36 k-points, bands at 30 k-points) to 15 s (36 k-points, bands at 108 k-points) on 4 vCPUs, summing to 40 s.", "Our DFT code, HSE06 single point with band energies (8 atoms, 48 k-points, bands at 4 k-points): 67 s on 16 vCPUs (Intel Xeon).", "Our DFT code, r²SCAN DFPT Γ-point phonons, permittivity and Born charges with their ground state (8 atoms, 60 k-points, further k-points of its own for the field's response): 36 s on 16 vCPUs (Intel Xeon).", "pydefect, finite-size charge corrections, 15 runs: 2 to 5 s each on 4 vCPUs (AMD EPYC), summing to 39 s.", "Its runs, timed or not, include those on the perfect crystal, and any on an element, but not those behind its hull of competing phases."]}}